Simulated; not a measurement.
{"formula": "Sr5BiP2", "space_group": "I4/mcm", "property": "relaxed structure and formation energy", "method": {"name": "r²SCAN+rVV10", "program": "dft", "known_error": "On compounds with a large volume per atom in our tests, it missed measured formation enthalpies by 0.06 eV per atom and volumes by 1.7% on average. Its competing phases and elements may have used any of our builds. Put on one zero, their energies agreed within 0.13 meV per atom in nine of ten, but about one magnetic run in fifty ended in another state."}, "notes": ["A learned potential took the relaxation's first steps, and DFT finished it. No distortion of lower symmetry was looked for, except any that an order of spins or orbitals brings, so the crystal may be unstable against one.", "The values with spin–orbit coupling rest on a further run, with no atom moved and the spins started along c. All the others leave it out.", "Without spin–orbit coupling, which lowers free atoms of Tl, Pb, Bi and Po, the cohesive energy is too high.", "A label such as Sr1 counts that element's sites, in the structure's order.", "Our list of phases has no other structure of this formula, so none was compared.", "Its gap is called direct or indirect in the zone of the magnetic cell, which is twice as large as the crystal's primitive cell and folds its bands.", "Without spin–orbit coupling, the gap in r²SCAN+rVV10 of a compound of Pb, Bi or Po can be far wider than the real one, as it is in PbTe and Bi₂Te₃.", "r²SCAN+rVV10 can choose the wrong magnetic order, or give one to a crystal that really has none."], "caution": "Some of these results are doubtful; see the notes after them.", "structure": {"cell": {"a": 8.441, "c": 14.587}, "sites": [["Sr", "4c", 0, 0, 0], ["Sr", "16l", 0.1507, 0.6507, 0.1312], ["Bi", "4a", 0, 0, 0.25], ["P", "8h", 0.3421, 0.8421, 0]], "relaxed_in": "r²SCAN+rVV10", "before_relaxation": {"source": "a guess, made by putting other elements into another crystal's structure, and relaxing or resizing it with learned potentials", "space_group": "I4/mcm", "cell": {"a": 8.472, "c": 14.782}, "sites": [["Sr", "4c", 0, 0, 0], ["Sr", "16l", 0.1517, 0.6517, 0.1298], ["Bi", "4a", 0, 0, 0.25], ["P", "8h", 0.3419, 0.8419, 0]]}}, "values": {"formation_energy_eV_per_atom": -1.219, "energy_above_hull_meV_per_atom": 0, "cohesive_energy_eV_per_atom": 3.64, "band_gap_eV": 0.5, "gap_is_direct": false, "least_direct_gap_eV": 0.64, "density_g_per_cm3": 4.53, "volume_Å3_per_atom": 32.48, "magnetic_order": "antiferromagnetic", "kind_of_order_is_decided_in_this_method": true, "net_moment_μB_per_formula_unit": 0.0, "formation_energy_with_spin_orbit_eV_per_atom": -1.21, "band_gap_with_spin_orbit_eV": 0.49, "dimensions_of_bonding": 3, "is_polar": false, "nearest_neighbours_Å": {"Sr–P": 2.98, "Sr–Bi": 3.65}, "neighbours": {"Sr1": "4 P at 3.18 Å and 2 Bi at 3.65 Å", "Sr2": "3 P (1 at 2.98 and 2 at 3.23 Å), 1 Sr at 3.60 Å and 2 Bi at 3.65 Å", "Bi": "10 Sr at 3.65 Å", "P": "8 Sr (2 at 2.98, 2 at 3.18 and 4 at 3.23 Å)"}, "lowest_mixture_of_other_formulas": [{"formula": "Sr5P3", "space_group": "P6_3/mcm", "share_of_atoms": 0.5, "formation_energy_eV_per_atom": -1.217, "structure_is_by_analogy": true}, {"formula": "Sr5Bi2P", "space_group": "Pnma", "share_of_atoms": 0.5, "formation_energy_eV_per_atom": -1.163, "structure_is_by_analogy": true}], "energy_above_that_mixture_meV_per_atom": -29}, "notes_on_the_results": {"notes": ["The hull is built from a list of measured and predicted phases of these elements, in the same method. Most of those were relaxed by a learned potential and then loosely by DFT, which in a few left the potential's cell as it was. Unlike the crystal, the competing phases and elements weren't searched for opposed orders of spins that no one atom holds, which could lower some of them.", "Through its 4 P, Sr1 shares edges with 8 Sr, and corners with 12 Sr (Sr–P–Sr 136 to 140°). Through its 3 P, Sr2 shares a face with 1 Sr, edges with 4 Sr, and corners with 10 Sr (Sr–P–Sr 94 to 146°). That count leaves out Bi.", "The formation energy is relative to fcc Sr (ferromagnetic in r²SCAN+rVV10, unlike the real metal; the moments lower that metal by about 8 meV per Sr atom), rhombohedral Bi and black P (measured enthalpies usually start from red P or else from white P, which lies higher).", "The relaxed crystal is itself among the listed phases, one built by analogy with a form of Sr₅Ge₂Bi.", "Each spin is spread over several atoms or lies between them. The spin density's absolute value adds up to 0.91 μB per formula unit, and the moments within atomic spheres, without their signs, to 0.14. The state that counts as parallel spins has a net moment of 1.00 μB per formula unit.", "Spin–orbit coupling changes the gap by at most a third, and on average narrows the direct gaps by under a third of the least one, so the bands are taken not to be inverted by it. Its band edges weren't searched for again with spin–orbit coupling, so its gap with that may be too wide."]}, "run_times": {"relaxation_and_ground_state": ["The learned potential PET-MAD, first guess at the structure, which DFT may not use (16 atoms): 12 s on 4 vCPUs (AMD EPYC).", "r²SCAN+rVV10 single point, 9 runs (16 atoms): from 10 s (3×3×3 k-mesh, light settings) to 17 s (3×3×3 k-mesh, spin-polarised, light settings) on 4 vCPUs (AMD EPYC), summing to 2.0 min.", "r²SCAN+rVV10 single point, 6 runs: from 10 s (16 atoms, 3×3×3 k-mesh, spin-polarised, light settings) to 14 s (32 atoms, 16 k-points, spin-polarised, light settings) on 16 vCPUs (AMD EPYC), summing to 71 s.", "r²SCAN+rVV10 relaxation, 3 runs (16 atoms): from 10 s (75 k-points, 3 steps) to 19 s (75 k-points, spin-polarised, 5 steps) on 16 vCPUs (AMD EPYC), summing to 40 s.", "r²SCAN+rVV10 single point, 19 runs (spin-polarised): from 9 s (16 atoms, 16 k-points, light settings) to 4.3 min (32 atoms, 64 k-points) on 4 vCPUs (Intel Xeon), summing to 25 min.", "r²SCAN+rVV10 single point, 2 runs (32 atoms, 64 k-points, spin-polarised): 64 s to 3.6 min each on 16 vCPUs (Intel Xeon).", "r²SCAN+rVV10 single point with band energies, 2 runs (32 atoms, 64 k-points, spin-polarised): 87 s (bands at 32 k-points) and 3.6 min (bands at 16 k-points) on 16 vCPUs (Intel Xeon).", "r²SCAN+rVV10 single point with band energies (32 atoms, 16 k-points, bands at 10 k-points, spin-polarised): 72 s on 4 vCPUs (Intel Xeon).", "r²SCAN+rVV10+SOC single point with band energies (32 atoms, 16 k-points, bands at 10 k-points): 11 min on 16 vCPUs (Intel Xeon).", "Together these used 7.8 vCPU-hours."]}}